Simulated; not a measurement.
{"formula": "Ca2ZnBiSb", "space_group": "Pmmn", "property": "Mössbauer parameters", "of": {"nucleus": "121Sb"}, "method": {"name": "r²SCAN+rVV10", "program": "dft", "known_error": "In our tests its isomer shifts missed 16 measured ones by 0.5 mm/s on average, and its quadrupole couplings missed 83 measured ones of various elements, three of them Sb's, by 10% in the median."}, "notes": ["The parameters are for atoms at rest. Velocities are for the γ ray of 37.13 keV. The coupling is eQVzz, for the ground level's tabulated quadrupole moment Q of −543 mb (Stone, IAEA, INDC(NDS)-0833, 2021).", "The isomer shift is against InSb, from the density at the nucleus by a straight line that is fitted to the measured shifts of 16 sites. In our tests that line put InSb itself at +0.47 mm/s, and not at zero. How well it ranks similar crystals hasn't been tested.", "Spin–orbit coupling is left out, which can move the gradients at and beside Bi and Sb. In our tests it moved some heavy elements' by next to nothing, and Bi's in Bi₂Se₃ by over half.", "The remaining notes are on the crystal's structure and ground state.", "Without spin–orbit coupling, the gap in r²SCAN+rVV10 of a compound of Pb, Bi or Po can be far wider than the real one, as it is in PbTe and Bi₂Te₃."], "values": {"sites": {"Sb": {"isomer_shift_mm_per_s": 1.33, "quadrupole_coupling_mm_per_s": -7.97, "Vzz_1e21_V_per_m2": 18.2, "asymmetry": 0.37, "Vzz_axis": "along c (towards a neighbouring Zn)"}}}, "structure": {"origin_choice": 2, "cell": {"a": 4.529, "b": 8.059, "c": 7.843}, "sites": [["Ca", "4e", 0.25, 0.5088, 0.2242], ["Zn", "2a", 0.25, 0.25, 0.5887], ["Bi", "2b", 0.25, 0.75, 0.6039], ["Sb", "2a", 0.25, 0.25, 0.9191]], "relaxed_in": "r²SCAN+rVV10", "starting_structure": "a calculated one from the Alexandria database"}, "ground_state": {"method": "r²SCAN+rVV10", "program": "dft", "energy_above_hull_meV_per_atom": 10, "magnetic_order": "none"}, "notes_on_the_results": {"notes": ["By Löwdin's projections, Sb's valence shell holds 1.61 s and 4.32 p electrons, of which the p orbital along the axis of Vzz holds 1.34 electrons, and the two across it 1.49 each on average. These counts move charge from anions to cations, so they compare only between sites with like neighbours, and to about 0.03 electron. In our tests an imbalance of under 0.2 electron followed the gradient poorly. In a few test crystals an s electron was worth about −19 mm/s of shift, and a p electron +1."]}, "run_times": {"this_property": ["r²SCAN+rVV10 single point with electric field gradients (10 atoms, 128 k-points): 24 s on 4 vCPUs (AMD EPYC).", "r²SCAN+rVV10 single point (10 atoms, 128 k-points): 32 s on 4 vCPUs (AMD EPYC).", "Together these used 3.7 vCPU-minutes."]}}